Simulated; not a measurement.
{"formula": "BaPdGa2Ge", "space_group": "I4mm", "property": "relaxed structure and formation energy", "method": {"name": "r²SCAN", "program": "dft", "known_error": "On alloys and other crystals with few anions or none in our tests, it missed measured formation enthalpies by 0.05 eV per atom and volumes by 1.5% on average. Its competing phases and elements may have used one too. Put on one zero, their energies agreed within 0.13 meV per atom in nine of ten, but about one magnetic run in fifty ended in another state."}, "notes": ["A learned potential took the relaxation's first steps, and DFT finished it. No distortion of lower symmetry was looked for, except any that an order of spins or orbitals brings, so the crystal may be unstable against one.", "The hull is built from a list of measured and predicted phases of these elements, in the same method. Most of those were relaxed by a learned potential and then loosely by DFT, which in a few left the potential's cell as it was.", "In our tests the cohesive energies of 22 transition metals missed by 0.4 eV per atom on average, and a compound carries its elements' errors in proportion.", "The states at the Fermi level are averaged over about 0.1 eV.", "Our list of phases has no other structure of this formula, so none was compared."], "structure": {"cell": {"a": 4.451, "c": 11.025}, "sites": [["Ba", "2a", 0, 0, 0], ["Pd", "2a", 0, 0, 0.3632], ["Ga", "4b", 0, 0.5, 0.2498], ["Ge", "2a", 0, 0, 0.6031]], "relaxed_in": "r²SCAN", "before_relaxation": {"source": "a calculated one, made by putting other elements into a structure from the Materials Project or the Crystallography Open Database and relaxing it with the learned potential PET-OMat", "space_group": "I4mm", "cell": {"a": 4.55, "c": 10.884}, "sites": [["Ba", "2a", 0, 0, 0], ["Pd", "2a", 0, 0, 0.36], ["Ga", "4b", 0, 0.5, 0.2484], ["Ge", "2a", 0, 0, 0.6002]]}}, "values": {"formation_energy_eV_per_atom": -0.632, "energy_above_hull_meV_per_atom": 19, "cohesive_energy_eV_per_atom": 3.77, "band_gap_eV": 0.0, "states_at_fermi_level_per_eV_per_atom": 0.4, "unenhanced_sommerfeld_coefficient_mJ_per_K2_per_mol_of_atoms": 0.95, "density_g_per_cm3": 6.93, "volume_Å3_per_atom": 21.84, "magnetic_order": "none", "dimensions_of_bonding": 3, "is_polar": true, "nearest_neighbours_Å": {"Pd–Ga": 2.55, "Pd–Ge": 2.65, "Ba–Ge": 3.35}, "neighbours": {"Ba": "4 Ge at 3.35 Å, 4 Pd at 3.49 Å and 8 Ga at 3.54 Å", "Pd": "4 Ga at 2.55 Å, 1 Ge at 2.65 Å and 4 Ba at 3.49 Å", "Ga": "2 Pd at 2.55 Å, 2 Ge at 2.75 Å, 4 Ga at 3.15 Å and 4 Ba at 3.54 Å [distorted cuboctahedron]", "Ge": "1 Pd at 2.65 Å, 4 Ga at 2.75 Å and 4 Ba at 3.35 Å"}, "lowest_mixture_of_other_formulas": [{"formula": "BaGaGe", "space_group": "P6_3/mmc", "share_of_atoms": 0.6, "formation_energy_eV_per_atom": -0.647, "structure_is_from": "the Materials Project"}, {"formula": "PdGa", "space_group": "P2_13", "share_of_atoms": 0.4, "formation_energy_eV_per_atom": -0.656, "structure_is_from": "the Materials Project"}], "energy_above_that_mixture_meV_per_atom": 19}, "notes_on_the_results": {"notes": ["The formation energy is relative to bcc Ba, fcc Pd (ferromagnetic in r²SCAN, unlike the real metal; the moments lower it by about 10 meV per atom), α-Ga and diamond Ge.", "No moments survive from a start with parallel spins."]}, "run_times": {"relaxation_and_ground_state": ["The learned potential PET-MAD, first guess at the structure, which DFT may not use (5 atoms): 13 s on 4 vCPUs (Intel Xeon).", "r²SCAN single point, 4 runs (5 atoms): from 8 s (75 k-points, spin-polarised) to 14 s (864 k-points) on 4 vCPUs (AMD EPYC), summing to 39 s.", "r²SCAN relaxation (5 atoms, 400 k-points, 5 steps): 21 s on 4 vCPUs (AMD EPYC).", "r²SCAN relaxation (5 atoms, 864 k-points, 6 steps): 14 s on 16 vCPUs (AMD EPYC).", "r²SCAN single point with band energies (5 atoms, 400 k-points, bands at 184 k-points): 29 s on 4 vCPUs (AMD EPYC).", "Together these used 11 vCPU-minutes."]}}